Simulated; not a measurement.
{"formula": "Ag2Se2O7", "space_group": "C2/m", "property": "spin–orbit splittings at the band edges", "method": {"name": "r²SCAN with spin–orbit coupling", "program": "dft", "known_error": "In our tests on 11 semiconductors with no atom heavier than tellurium, r²SCAN's split-off energies were typically 5% under the measured ones (in Carrier and Wei, arXiv:cond-mat/0403409), while its gaps are usually too narrow, and its spin splittings have had only one test against measurement (Sakano et al., arXiv:1205.3005)."}, "notes": ["The bands, and so the gap, were made self-consistent with spin–orbit coupling, with no atom moved.", "The crystal has an inversion, which with time reversal keeps every level twofold, so no band's spins are split.", "Coordinates of k are in the reciprocal axes of the conventional cell.", "The remaining notes are on the crystal's structure and ground state.", "r²SCAN puts Cu's and Ag's filled d levels too high, so such a compound's gap is typically 0.8 to 1.5 eV too narrow, and can close."], "values": {"r²SCAN_gap_without_the_coupling_eV": 0.72, "r²SCAN_gap_with_the_coupling_eV": 0.69, "valence_top_at": "near k = (0.25, 0, 0.37)", "conduction_bottom_at": "Γ", "valence_spin_splitting_meV": 0, "valence_spin_splitting_coefficient_α_eV_Å": 0, "conduction_spin_splitting_meV": 0, "conduction_spin_splitting_coefficient_α_eV_Å": 0}, "structure": {"cell": {"a": 7.295, "b": 9.28, "c": 4.999, "beta": 99.85}, "sites": [["Ag", "4g", 0, 0.2997, 0], ["Se", "4i", 0.2263, 0, 0.4151], ["O", "2c", 0, 0, 0.5], ["O", "4i", 0.3648, 0, 0.7075], ["O", "8j", 0.2344, 0.1472, 0.2394]], "relaxed_in": "r²SCAN", "starting_structure": "a calculated one from the Alexandria database"}, "ground_state": {"method": "r²SCAN", "program": "dft", "energy_above_hull_meV_per_atom": 57, "magnetic_order": "none"}, "notes_on_the_results": {"notes": ["Without the coupling, neither edge is a threefold level that lies clear of the other bands, so no split-off energy is given.", "The remaining notes are on the crystal's structure and ground state.", "Another structure of this formula, one built by analogy with a form of Ag₂S₂O₇, in space group P-1, lies 37 meV per atom below the crystal."]}, "run_times": {"this_property": ["r²SCAN+SOC single point with band energies (11 atoms, 96 k-points, with a search for the band edges over many further k-points): 11 s on 16 vCPUs (AMD EPYC)."]}}